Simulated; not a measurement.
{"formula": "YFeCo", "space_group": "P-6m2", "property": "relaxed structure and formation energy", "method": {"name": "r²SCAN", "program": "dft", "known_error": "On magnetic metals in our tests, it missed measured formation enthalpies by 0.08 eV per atom and volumes by 2% on average. Its competing phases and elements may have used any of our builds. Put on one zero, their energies agreed within 0.13 meV per atom in nine of ten, but about one magnetic run in fifty ended in another state."}, "notes": ["A learned potential took the relaxation's first steps, and DFT finished it. No distortion of lower symmetry was looked for, except any that an order of spins or orbitals brings, so the crystal may be unstable against one.", "The hull is built from a list of measured and predicted phases of these elements, in the same method. Most of those were relaxed by a learned potential and then loosely by DFT, which in a few left the potential's cell as it was.", "In our tests the cohesive energies of 22 transition metals missed by 0.4 eV per atom on average, and a compound carries its elements' errors in proportion.", "The formation energy is relative to hcp Y (ferromagnetic in r²SCAN, unlike the real metal; the moments lower that metal by about 40 meV per Y atom), ferromagnetic bcc Fe and ferromagnetic fcc Co (lower in r²SCAN than its usual form).", "r²SCAN puts the magnetic metals Cr, Fe and Co too low in energy beside many of their compounds, so one that has been made can seem unstable, most of all where that element is among its competing phases. In our tests, the formation energies of CoSb, Co₂P, Zr₂Co, HfCo₂, FeGe, FeSi and Cr₃Si lay about 0.1 to 0.2 eV per atom above measured ones, but those of Pt's alloys with Cr or Fe (CrPt₃, FePt, FePt₃ and Fe₃Pt) lay about as far below.", "r²SCAN can give a metal moments that are too large, or that the real one lacks, and can choose the wrong order."], "caution": "Some of these results are doubtful; see the notes after them.", "values": {"formation_energy_eV_per_atom": 0.042, "energy_above_hull_meV_per_atom": 187, "cohesive_energy_eV_per_atom": 4.46, "band_gap_eV": 0.0, "states_at_fermi_level_per_eV_per_atom": 0.17, "unenhanced_sommerfeld_coefficient_mJ_per_K2_per_mol_of_atoms": 0.41, "density_g_per_cm3": 6.35, "volume_Å3_per_atom": 17.75, "magnetic_order": "antiferromagnetic", "kind_of_order_is_decided_in_this_method": true, "net_moment_μB_per_formula_unit": 0.0, "dimensions_of_bonding": 3, "is_polar": false, "nearest_neighbours_Å": {"Fe–Co": 2.21, "Y–Co": 3.05}, "neighbours": {"Y": "6 Co at 3.05 Å and 6 Fe at 3.05 Å", "Fe": "3 Co at 2.21 Å and 6 Y at 3.05 Å", "Co": "3 Fe at 2.21 Å and 6 Y at 3.05 Å"}, "shortest_distances_of_other_pairs_Å": {"Y–Y": 3.82, "Fe–Fe": 3.82, "Co–Co": 3.82}, "lowest_mixture_of_other_formulas": [{"formula": "FeCo", "space_group": "Pm-3m", "share_of_atoms": 0.667, "formation_energy_eV_per_atom": -0.219, "structure_is_from": "the Materials Project"}, {"formula": "Y", "share_of_atoms": 0.333}], "energy_above_that_mixture_meV_per_atom": 187}, "structure": {"cell": {"a": 3.821, "c": 4.211}, "sites": [["Y", "1a", 0, 0, 0], ["Fe", "1d", "1/3", "2/3", 0.5], ["Co", "1f", "2/3", "1/3", 0.5]], "relaxed_in": "r²SCAN", "before_relaxation": {"source": "a calculated one from the Alexandria database", "space_group": "P-6m2", "cell": {"a": 3.859, "c": 4.11}, "sites": [["Y", "1a", 0, 0, 0], ["Fe", "1d", "1/3", "2/3", 0.5], ["Co", "1f", "2/3", "1/3", 0.5]]}}, "notes_on_the_results": {"notes": ["The states at the Fermi level are averaged over about 0.1 eV. Its bands overlap so little that this average may be what gives it most of them, so they and the Sommerfeld coefficient are only rough.", "Another structure of this formula, one from the Materials Project in space group Imma, lies 115 meV per atom below the crystal. That structure has a formation energy of −0.074 eV per atom and 16.1 Å³ per atom, and is listed with 6 atoms in its primitive cell. On its own mesh of k-points, that structure's gap is zero in r²SCAN.", "It has no gap, as the valence and conduction bands overlap, by at least 0.08 eV."]}, "run_times": {"relaxation_and_ground_state": ["The learned potential PET-OMat, first guess at the structure, which DFT may not use (3 atoms): 7 s on 4 vCPUs (AMD EPYC).", "r²SCAN single point, 18 runs: from 7 s (3 atoms, 9×9×9 k-mesh, light settings) to 54 s (6 atoms, 810 k-points, spin-polarised) on 4 vCPUs (AMD EPYC), summing to 5.7 min.", "r²SCAN single point, 2 runs (spin-polarised): 18 s (6 atoms, 2,312 k-points) and 21 s (12 atoms, 250 k-points, light settings) on 16 vCPUs (AMD EPYC).", "r²SCAN relaxation (3 atoms, 900 k-points, spin-polarised, 5 steps): 18 s on 4 vCPUs (AMD EPYC).", "r²SCAN relaxation, 3 runs (spin-polarised): from 17 s (6 atoms, 2,312 k-points, 5 steps) to 25 s (6 atoms, 336 k-points, 7 steps) on 16 vCPUs (AMD EPYC), summing to 60 s.", "r²SCAN single point, 2 runs (3 atoms, spin-polarised, light settings): 15 s (648 k-points) and 22 s (864 k-points) on 4 vCPUs (AMD EPYC).", "r²SCAN single point with band energies, 4 runs (6 atoms, 2,312 k-points, spin-polarised): from 17 s (bands at 20 k-points) to 29 s (bands at 538 k-points) on 16 vCPUs (AMD EPYC), summing to 90 s.", "Together these used 77 vCPU-minutes."]}}